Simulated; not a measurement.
{"formula": "AgInZrSe3", "space_group": "P2_1/m", "property": "Bader charges", "method": {"name": "r²SCAN+rVV10, with Bader's analysis of the density", "program": "our DFT code", "known_error": "In our tests on over 100 crystals, our DFT code's and VASP's mean charges of an element differed by 0.01 e in the median, and by about 0.3 e at most, in perchlorates, where our DFT code's match a calculation with all the electrons."}, "notes": ["Sites are numbered by element in the order of the structure's list, and are given only where an element's atoms differ by 0.05 e or more.", "A Bader charge is not an oxidation state: in a salt it's usually smaller, and in an alloy it also counts how the atoms share the space.", "Our own script averages the atoms' charges, and gives any maximum of the density on a bond between two like atoms of a non-metal or metalloid to those atoms.", "The remaining notes are on the crystal's structure and ground state.", "r²SCAN+rVV10 puts Cu's and Ag's filled d levels too high, so such a compound's gap is typically 0.6 to 1.1 eV too narrow, and can close."], "structure": {"cell": {"a": 8.455, "b": 3.914, "c": 9.427, "beta": 107}, "sites": [["Ag", "2e", 0.0712, 0.25, 0.1065], ["In", "2e", 0.2279, 0.25, 0.7668], ["Zr", "2e", 0.6863, 0.25, 0.6592], ["Se", "2e", 0.1137, 0.25, 0.3895], ["Se", "2e", 0.5451, 0.25, 0.3543], ["Se", "2e", 0.7366, 0.25, 0.9509]], "relaxed_in": "r²SCAN+rVV10", "starting_structure": "a calculated one from the Alexandria database"}, "values": {"mean_charges_e": {"Ag": 0.17, "In": 0.69, "Zr": 2.0, "Se": -0.95}, "charges_of_unlike_sites_e": {"Se1": -0.95, "Se2": -1.1, "Se3": -0.81}, "mean_basin_volumes_Å3": {"Ag": 18.6, "In": 27.2, "Zr": 13.6, "Se": 29.9}}, "ground_state": {"method": "r²SCAN+rVV10", "program": "our DFT code", "energy_above_hull_meV_per_atom": 110, "magnetic_order": "none"}, "run_times": {"this_property": ["Our DFT code, r²SCAN+rVV10 single point with Bader charges (12 atoms, 140 k-points): 15 s on 16 vCPUs (AMD EPYC)."]}}